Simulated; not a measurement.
{"material": "In₀.₆₂₅Al₀.₃₇₅P/Ge on Ge(110)", "family": "junctions between semiconductors of different families", "design": {"substrate": "Ge", "face": "110", "first": "In0.625Al0.375P", "second": "Ge"}, "junction": "In₀.₆₂₅Al₀.₃₇₅P/Ge on Ge(110)", "substrate": "Ge", "face": "110", "method": "VASP. Each layer is strained to the substrate's lattice and relaxed in r²SCAN+rVV10. Its band edges are HSE06's, plus the shift that spin–orbit coupling gives the valence edge in r²SCAN. A superlattice of the two, relaxed in r²SCAN, lines them up. An alloy's conduction edge is the centre of its lowest unfolded valley. Its valence edge comes from the centre of its cell's three top levels, split again by the standard three-band formula, with its parents' calculated splitting under this strain and the cell's own strength of spin–orbit coupling.", "check_against_measurements": {"summary": "Against 14 measured junctions between families, the barrier for holes missed by 0.38 eV on average and by up to 0.75. Ten have germanium or its tin alloy as one side, six of them from one laboratory, and all ten steps came out too large in size. Only two join a III–V to a II–VI, and both came out about 0.2 eV too small. The other two, with silicon and copper chloride, came out 0.6 eV too small, and silicon-rich layers were left out of these rules after that was seen. Ten were measured on (001), where the offset depends on the interface's make-up, and all were calculated on (110). Barriers for electrons missed by 0.34 on average, their changes were no better than predicting none, and the gaps weren't scored.", "properties": {"barrier for holes": {"bar": "missed, with values 0.38 eV off on average against a bar of 0.34, though its error in a change is 0.17 where predicting no change has 0.49", "least_change_taken_as_resolved": "0.65 eV"}}, "failed": {"barrier for electrons": "an error in a change of 0.34 eV, against a bar of 0.17 and 0.33 for predicting no change"}}, "limits": "The atoms are at rest and the interfaces abrupt. Each layer is taken as coherent and uniform, whether or not it could be grown so. This method's gaps are mostly too small, by up to about 0.3 eV in cubic III–V compounds, 0.5 in cubic II–VI ones and 0.9 in ZnO, so it can close a narrow gap that is really open. Real interfaces between families mix and dope each other, which is left out. Against the centre of the top levels in cells of 256 atoms, in r²SCAN without spin–orbit coupling, an alloy's valence edge was mostly within 0.04 eV, but up to 0.12 too low in alloys of very unlike anions, whose highest, partly localised level lay up to 0.18 above it. The small cell also mixes the valleys, so the conduction edge can lie 0.3 eV above the cell's lowest level, and is then uncertain by about 0.1.", "definition": "A barrier is the step in energy that a carrier meets in passing from the first layer into the second, as the mean of the superlattice's two interfaces. For electrons it is the second layer's conduction edge less the first's, and for holes the first layer's valence edge less the second's.", "barriers_eV": {"HSE06": {"electrons": -0.195, "holes": -1.081}, "HSE06 with spin–orbit coupling": {"electrons": -0.195, "holes": -1.164}}, "alignment_as_calculated": "of type I, with both carriers in the second layer, though its smaller barrier is near enough to zero for the method's error to change the type", "first_layer": {"material": "In0.625Al0.375P", "cell": "one special quasirandom structure of 32 atoms", "unstrained_a_by_Vegards_law_A": 5.727, "mean_strain_in_plane_percent": -1.34, "strain_along_growth_axis_percent": 0.77, "mean_tensile_stress_in_plane_GPa": -1.9, "mean_bond_lengths_A": {"Al–P": 2.374, "In–P": 2.523}, "band_gap_eV": {"HSE06": 2.089, "HSE06 with spin–orbit coupling": 2.075}, "HSE06_valleys_above_conduction_edge_eV": {"X": [0.15, 0.15, 0.0], "Δ": [0.26, 0.26, 0.09], "Γ": [0.23], "L": [0.63, 0.62, 0.42, 0.42]}, "splitting_of_top_two_valence_bands_from_its_parents_under_this_strain_eV": 0.058, "small_cells_own_highest_level_above_the_valence_edge_eV": 0.038, "structure_before_relaxing": {"cell_A": [[7.99, 0.0, 0.0], [0.0, 11.3, 0.0], [0.0, 0.0, 8.165]], "symbols": ["In", "P", "In", "P", "In", "P", "In", "P", "In", "P", "In", "P", "Al", "P", "Al", "P", "In", "P", "In", "P", "Al", "P", "In", "P", "Al", "P", "In", "P", "Al", "P", "Al", "P"], "positions_A": [[0.0, 0.0, 1.021], [0.0, 1.412, 3.062], [1.998, 2.825, 3.062], [1.998, 4.238, 1.021], [0.0, 0.0, 5.103], [0.0, 1.412, 7.145], [1.998, 2.825, 7.145], [1.998, 4.238, 5.103], [0.0, 5.65, 1.021], [0.0, 7.062, 3.062], [1.998, 8.475, 3.062], [1.998, 9.888, 1.021], [0.0, 5.65, 5.103], [0.0, 7.062, 7.145], [1.998, 8.475, 7.145], [1.998, 9.888, 5.103], [3.995, 0.0, 1.021], [3.995, 1.412, 3.062], [5.993, 2.825, 3.062], [5.993, 4.238, 1.021], [3.995, 0.0, 5.103], [3.995, 1.412, 7.145], [5.993, 2.825, 7.145], [5.993, 4.238, 5.103], [3.995, 5.65, 1.021], [3.995, 7.062, 3.062], [5.993, 8.475, 3.062], [5.993, 9.888, 1.021], [3.995, 5.65, 5.103], [3.995, 7.062, 7.145], [5.993, 8.475, 7.145], [5.993, 9.888, 5.103]]}, "structure_after_relaxing": {"cell_A": [[7.99, 0.0, 0.0], [0.0, 11.3, 0.0], [0.0, 0.0, 8.162]], "symbols": ["In", "P", "In", "P", "In", "P", "In", "P", "In", "P", "In", "P", "Al", "P", "Al", "P", "In", "P", "In", "P", "Al", "P", "In", "P", "Al", "P", "In", "P", "Al", "P", "Al", "P"], "positions_A": [[0.0, -0.046, 0.989], [-0.0, 1.399, 3.061], [2.034, 2.884, 3.1], [2.106, 4.321, 1.015], [-0.0, -0.045, 5.134], [0.0, 1.457, 7.144], [2.036, 2.899, 7.107], [1.998, 4.436, 5.112], [-0.0, 5.721, 0.977], [0.0, 6.992, 3.166], [2.036, 8.441, 3.097], [1.998, 9.73, 0.919], [0.0, 5.718, 5.131], [0.0, 7.163, 7.021], [2.031, 8.427, 7.109], [2.107, 9.848, 5.208], [3.995, -0.043, 0.988], [3.995, 1.284, 3.171], [5.956, 2.884, 3.1], [5.884, 4.321, 1.015], [3.995, -0.048, 5.133], [3.995, 1.339, 7.028], [5.955, 2.899, 7.107], [5.992, 4.436, 5.112], [3.995, 5.705, 0.988], [3.995, 6.875, 3.058], [5.954, 8.441, 3.097], [5.992, 9.73, 0.919], [3.995, 5.712, 5.127], [3.995, 7.048, 7.137], [5.96, 8.427, 7.109], [5.883, 9.848, 5.208]]}}, "second_layer": {"material": "Ge", "cell": "four atoms", "unstrained_a_by_Vegards_law_A": 5.65, "mean_strain_in_plane_percent": 0.0, "strain_along_growth_axis_percent": -0.0, "mean_tensile_stress_in_plane_GPa": -0.1, "mean_bond_lengths_A": {"Ge–Ge": 2.447}, "band_gap_eV": {"HSE06": 0.812, "HSE06 with spin–orbit coupling": 0.716}, "HSE06_valleys_above_conduction_edge_eV": {"L": [-0.0, -0.0, 0.0, 0.0], "Γ": [0.09], "Δ": [0.24, 0.24, 0.24], "X": [0.44, 0.44, 0.44]}, "r2SCAN_splitting_of_top_two_valence_bands_eV": 0.0, "structure_before_relaxing": {"cell_A": [[3.995, 0.0, 0.0], [0.0, 5.65, 0.0], [0.0, 0.0, 3.995]], "symbols": ["Ge", "Ge", "Ge", "Ge"], "positions_A": [[0.0, 0.0, 0.999], [0.0, 1.412, 2.996], [1.998, 2.825, 2.996], [1.998, 4.238, 0.999]]}, "structure_after_relaxing": {"cell_A": [[3.995, 0.0, 0.0], [0.0, 5.65, 0.0], [0.0, 0.0, 3.995]], "symbols": ["Ge", "Ge", "Ge", "Ge"], "positions_A": [[0.0, 0.0, 0.999], [0.0, 1.412, 2.996], [1.998, 2.825, 2.996], [1.998, 4.238, 0.999]]}}, "superlattice_before_relaxing": {"cell_A": [[7.99, 0.0, 0.0], [0.0, 11.3, 0.0], [0.0, 0.0, 32.304]], "symbols": ["In", "P", "In", "P", "In", "P", "In", "P", "In", "P", "In", "P", "Al", "P", "Al", "P", "In", "P", "In", "P", "Al", "P", "In", "P", "Al", "P", "In", "P", "Al", "P", "Al", "P", "In", "P", "In", "P", "In", "P", "In", "P", "In", "P", "In", "P", "Al", "P", "Al", "P", "In", "P", "In", "P", "Al", "P", "In", "P", "Al", "P", "In", "P", "Al", "P", "Al", "P", "Ge", "Ge", "Ge", "Ge", "Ge", "Ge", "Ge", "Ge", "Ge", "Ge", "Ge", "Ge", "Ge", "Ge", "Ge", "Ge", "Ge", "Ge", "Ge", "Ge", "Ge", "Ge", "Ge", "Ge", "Ge", "Ge", "Ge", "Ge", "Ge", "Ge", "Ge", "Ge", "Ge", "Ge", "Ge", "Ge", "Ge", "Ge", "Ge", "Ge", "Ge", "Ge", "Ge", "Ge", "Ge", "Ge", "Ge", "Ge", "Ge", "Ge", "Ge", "Ge", "Ge", "Ge", "Ge", "Ge", "Ge", "Ge", "Ge", "Ge", "Ge", "Ge", "Ge", "Ge"], "positions_A": [[0.0, 11.254, 0.989], [0.0, 1.399, 3.061], [2.034, 2.884, 3.1], [2.106, 4.321, 1.015], [0.0, 11.255, 5.134], [0.0, 1.457, 7.144], [2.036, 2.899, 7.107], [1.998, 4.436, 5.112], [7.99, 5.721, 0.977], [0.0, 6.992, 3.166], [2.036, 8.441, 3.097], [1.998, 9.73, 0.919], [0.0, 5.718, 5.131], [0.0, 7.163, 7.021], [2.031, 8.427, 7.109], [2.107, 9.848, 5.208], [3.995, 11.257, 0.988], [3.995, 1.284, 3.171], [5.956, 2.884, 3.1], [5.884, 4.321, 1.015], [3.995, 11.252, 5.133], [3.995, 1.339, 7.028], [5.955, 2.899, 7.107], [5.992, 4.436, 5.112], [3.995, 5.705, 0.988], [3.995, 6.875, 3.058], [5.954, 8.441, 3.097], [5.992, 9.73, 0.919], [3.995, 5.712, 5.127], [3.995, 7.048, 7.137], [5.96, 8.427, 7.109], [5.883, 9.848, 5.208], [0.0, 11.254, 9.151], [0.0, 1.399, 11.222], [2.034, 2.884, 11.261], [2.106, 4.321, 9.176], [0.0, 11.255, 13.296], [0.0, 1.457, 15.305], [2.036, 2.899, 15.268], [1.998, 4.436, 13.273], [7.99, 5.721, 9.139], [0.0, 6.992, 11.328], [2.036, 8.441, 11.259], [1.998, 9.73, 9.081], [0.0, 5.718, 13.292], [0.0, 7.163, 15.183], [2.031, 8.427, 15.27], [2.107, 9.848, 13.37], [3.995, 11.257, 9.15], [3.995, 1.284, 11.333], [5.956, 2.884, 11.261], [5.884, 4.321, 9.176], [3.995, 11.252, 13.295], [3.995, 1.339, 15.189], [5.955, 2.899, 15.268], [5.992, 4.436, 13.273], [3.995, 5.705, 9.15], [3.995, 6.875, 11.219], [5.954, 8.441, 11.259], [5.992, 9.73, 9.081], [3.995, 5.712, 13.289], [3.995, 7.048, 15.299], [5.96, 8.427, 15.27], [5.883, 9.848, 13.37], [7.99, 0.0, 17.322], [7.99, 1.412, 19.319], [1.998, 2.825, 19.319], [1.998, 4.238, 17.322], [7.99, 0.0, 21.317], [7.99, 1.412, 23.315], [1.998, 2.825, 23.315], [1.998, 4.238, 21.317], [7.99, 0.0, 25.312], [7.99, 1.412, 27.31], [1.998, 2.825, 27.31], [1.998, 4.238, 25.312], [7.99, 0.0, 29.307], [7.99, 1.412, 31.305], [1.998, 2.825, 31.305], [1.998, 4.238, 29.307], [7.99, 5.65, 17.322], [7.99, 7.062, 19.319], [1.998, 8.475, 19.319], [1.998, 9.888, 17.322], [7.99, 5.65, 21.317], [7.99, 7.062, 23.315], [1.998, 8.475, 23.315], [1.998, 9.888, 21.317], [7.99, 5.65, 25.312], [7.99, 7.062, 27.31], [1.998, 8.475, 27.31], [1.998, 9.888, 25.312], [7.99, 5.65, 29.307], [7.99, 7.062, 31.305], [1.998, 8.475, 31.305], [1.998, 9.888, 29.307], [3.995, 0.0, 17.322], [3.995, 1.412, 19.319], [5.993, 2.825, 19.319], [5.993, 4.238, 17.322], [3.995, 0.0, 21.317], [3.995, 1.412, 23.315], [5.993, 2.825, 23.315], [5.993, 4.238, 21.317], [3.995, 0.0, 25.312], [3.995, 1.412, 27.31], [5.993, 2.825, 27.31], [5.993, 4.238, 25.312], [3.995, 0.0, 29.307], [3.995, 1.412, 31.305], [5.993, 2.825, 31.305], [5.993, 4.238, 29.307], [3.995, 5.65, 17.322], [3.995, 7.062, 19.319], [5.993, 8.475, 19.319], [5.993, 9.888, 17.322], [3.995, 5.65, 21.317], [3.995, 7.062, 23.315], [5.993, 8.475, 23.315], [5.993, 9.888, 21.317], [3.995, 5.65, 25.312], [3.995, 7.062, 27.31], [5.993, 8.475, 27.31], [5.993, 9.888, 25.312], [3.995, 5.65, 29.307], [3.995, 7.062, 31.305], [5.993, 8.475, 31.305], [5.993, 9.888, 29.307]]}, "superlattice_after_relaxing": {"cell_A": [[7.99, 0.0, 0.0], [0.0, 11.3, 0.0], [0.0, 0.0, 32.304]], "symbols": ["In", "P", "In", "P", "In", "P", "In", "P", "In", "P", "In", "P", "Al", "P", "Al", "P", "In", "P", "In", "P", "Al", "P", "In", "P", "Al", "P", "In", "P", "Al", "P", "Al", "P", "In", "P", "In", "P", "In", "P", "In", "P", "In", "P", "In", "P", "Al", "P", "Al", "P", "In", "P", "In", "P", "Al", "P", "In", "P", "Al", "P", "In", "P", "Al", "P", "Al", "P", "Ge", "Ge", "Ge", "Ge", "Ge", "Ge", "Ge", "Ge", "Ge", "Ge", "Ge", "Ge", "Ge", "Ge", "Ge", "Ge", "Ge", "Ge", "Ge", "Ge", "Ge", "Ge", "Ge", "Ge", "Ge", "Ge", "Ge", "Ge", "Ge", "Ge", "Ge", "Ge", "Ge", "Ge", "Ge", "Ge", "Ge", "Ge", "Ge", "Ge", "Ge", "Ge", "Ge", "Ge", "Ge", "Ge", "Ge", "Ge", "Ge", "Ge", "Ge", "Ge", "Ge", "Ge", "Ge", "Ge", "Ge", "Ge", "Ge", "Ge", "Ge", "Ge", "Ge", "Ge"], "positions_A": [[-0.0, 11.251, 0.983], [-0.0, 1.267, 3.134], [2.033, 2.736, 3.108], [2.089, 4.136, 0.964], [-0.0, 11.093, 5.177], [-0.0, 1.305, 7.177], [2.034, 2.751, 7.108], [1.997, 4.299, 5.117], [7.99, 5.591, 1.015], [-0.0, 6.837, 3.211], [2.036, 8.287, 3.098], [2.0, 9.717, 0.993], [-0.0, 5.58, 5.177], [-0.0, 7.014, 7.07], [2.03, 8.279, 7.127], [2.109, 9.686, 5.221], [3.995, 11.262, 1.031], [3.995, 1.158, 3.273], [5.957, 2.736, 3.108], [5.901, 4.136, 0.964], [3.995, 11.095, 5.194], [3.995, 1.189, 7.078], [5.956, 2.751, 7.108], [5.993, 4.299, 5.117], [3.995, 5.534, 1.036], [3.995, 6.708, 3.095], [5.954, 8.287, 3.097], [5.99, 9.717, 0.993], [3.995, 5.57, 5.169], [3.995, 6.904, 7.17], [5.96, 8.279, 7.127], [5.881, 9.686, 5.221], [0.0, 11.114, 9.191], [0.0, 1.265, 11.262], [2.034, 2.747, 11.268], [2.107, 4.172, 9.179], [0.0, 11.112, 13.328], [0.0, 1.288, 15.369], [2.027, 2.781, 15.327], [1.998, 4.277, 13.288], [7.99, 5.569, 9.183], [0.0, 6.84, 11.378], [2.036, 8.285, 11.246], [1.998, 9.591, 9.089], [-0.0, 5.558, 13.342], [0.0, 7.021, 15.256], [2.013, 8.356, 15.27], [2.102, 9.706, 13.336], [3.995, 11.116, 9.201], [3.995, 1.149, 11.382], [5.956, 2.747, 11.268], [5.884, 4.172, 9.179], [3.995, 11.103, 13.334], [3.995, 1.197, 15.247], [5.964, 2.781, 15.327], [5.993, 4.277, 13.288], [3.995, 5.553, 9.167], [3.995, 6.72, 11.232], [5.955, 8.285, 11.246], [5.992, 9.591, 9.089], [3.995, 5.554, 13.297], [3.995, 6.994, 15.25], [5.977, 8.356, 15.27], [5.888, 9.706, 13.336], [7.99, 0.017, 17.325], [7.99, 1.547, 19.26], [1.997, 2.973, 19.318], [2.006, 4.39, 17.342], [7.99, 0.161, 21.284], [7.99, 1.569, 23.285], [1.999, 2.977, 23.32], [1.999, 4.37, 21.319], [7.99, 0.146, 25.272], [7.99, 1.549, 27.272], [1.996, 2.969, 27.307], [1.998, 4.391, 25.313], [7.99, 0.154, 29.279], [7.99, 1.562, 31.265], [2.015, 2.94, 31.248], [2.003, 4.41, 29.291], [7.99, 5.789, 17.296], [7.99, 7.231, 19.282], [1.995, 8.64, 19.314], [1.996, 9.895, 17.228], [7.99, 5.783, 21.263], [7.99, 7.207, 23.262], [1.998, 8.623, 23.297], [1.996, 10.047, 21.306], [7.99, 5.805, 25.269], [7.99, 7.216, 27.264], [1.995, 8.631, 27.311], [1.998, 10.034, 25.301], [7.99, 5.809, 29.254], [7.99, 7.177, 31.264], [2.024, 8.532, 31.274], [2.004, 10.04, 29.325], [3.995, 0.013, 17.281], [3.995, 1.549, 19.227], [5.993, 2.973, 19.318], [5.984, 4.39, 17.342], [3.995, 0.159, 21.258], [3.995, 1.564, 23.269], [5.991, 2.977, 23.32], [5.992, 4.37, 21.319], [3.995, 0.147, 25.264], [3.995, 1.558, 27.261], [5.995, 2.969, 27.307], [5.993, 4.391, 25.313], [3.995, 0.153, 29.257], [3.995, 1.526, 31.261], [5.975, 2.94, 31.248], [5.987, 4.41, 29.291], [3.995, 5.796, 17.313], [3.995, 7.244, 19.293], [5.996, 8.64, 19.314], [5.994, 9.895, 17.228], [3.995, 5.785, 21.271], [3.995, 7.205, 23.276], [5.992, 8.623, 23.297], [5.994, 10.047, 21.306], [3.995, 5.806, 25.291], [3.995, 7.223, 27.291], [5.995, 8.631, 27.311], [5.993, 10.034, 25.301], [3.995, 5.821, 29.292], [3.995, 7.086, 31.384], [5.966, 8.532, 31.274], [5.986, 10.04, 29.325]]}, "run_times": ["r²SCAN+rVV10 relaxation of a strained layer in VASP, 2 runs (4 to 32 atoms): 65 to 849 s each on 16 vCPUs (AMD EPYC, Intel Xeon).", "r²SCAN and HSE06 levels of a strained layer in VASP, 2 runs (4 to 32 atoms): 246 to 1,204 s each on 16 vCPUs (AMD EPYC, Intel Xeon).", "r²SCAN levels of a strained layer, without and with spin–orbit coupling, in VASP, 2 runs (4 to 32 atoms): 62 to 408 s each on 16 vCPUs (Intel Xeon).", "r²SCAN relaxation of the superlattice in VASP (128 atoms): 2,331 s on 60 vCPUs (AMD EPYC)."]}